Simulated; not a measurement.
{"property": "XPS core-level shifts at a defect", "host": "monoclinic HfO₂", "formula": "HfO2", "space_group": "P2_1/c", "defect": "Si on a site of Hf next to an interstitial N", "symbol": "Si_Hf–N_i(-1)", "charge": -1, "series": ["Core-level shifts of Si in monoclinic HfO₂", "Core-level shifts of N in monoclinic HfO₂", "Core-level shifts of the host's atoms around a guest on a site of Hf next to an interstitial N in monoclinic HfO₂"], "method": "Every value is calculated by DFT, and not measured, in the plane-wave PAW program VASP 6.6.1. The cell has 144 sites, on a lattice from r²SCAN in our DFT code, with one mean-value k-point, a cutoff of 410 eV and the PAW files Hf_sv_GW, N, O and Si_GW. The start is the lowest state of this charge in an earlier search of many sites, shapes and spins, in r²SCAN and HSE06. Its relaxation is in the meta-GGA r²SCAN, as a closed shell. That state's bonds, charges and core levels are used to choose at most three atoms, within 5.5 Å of the defect. On that structure, r²SCAN, the screened hybrid HSE06 and the GGA PBEsol give each one's binding energy as the difference of two total energies (ΔSCF), without and with a whole core hole. Its electron leaves the cell, the valence electrons relax, and the atoms and the other core electrons are held. The hole has no spin, and there is no spin–orbit coupling. Such an energy holds a constant of the PAW file, so only its shift is given, from a reference in the same supercell. Our own code aligns each cell with the perfect one by its far atoms' core levels, and takes out the potential of a charged defect's images, as Kumagai and Oba's point charges (Phys. Rev. B 89, 195205) in the crystal's calculated static permittivity. Bader charges are from critic2, with the smooth valence density summed in the whole density's basins, so they can differ from all-electron ones. The warm-ups start from neutral atoms' density, which in a charged cell draws a harmless warning from VASP's mixer (BRMIX).", "definitions": "A positive shift is to a higher binding energy. It's that between two peaks of one sample, with one Fermi level, in the limit of few defects. A defect that moves the Fermi level also moves all the peaks together, which isn't counted. A charged defect's own potential is counted, with no screening by free carriers or by a nearby defect of the other sign. The initial-state part is from the Kohn–Sham core level in the ground state, and the screening part is the rest, which is negative where the electrons screen the hole better than at the reference. The final state is the one that an SCF with a closed shell reached, and there are no satellites, widths or intensities. Few atoms lie beside a dilute defect, so a shift doesn't show that its peak could be seen. A small v is a vacancy.", "lab_check": "This method missed its lab check, whose mark was a mean miss of 25%. On 36 shifts of a host's atom with one or two known bonds changed, r²SCAN's mean miss was 0.63 eV, or 56% of the measured shifts' mean size (59% in HSE06 and 52% in PBEsol). Of the 34 that were measured at 0.3 eV or more, it gave 33 the right sign and 1 almost no shift, but it gave the smaller shift of Si–H in silicon the wrong sign. All are lines of O, C, Si, Ge or As, so no metal's line was checked, and none was measured at a lone defect in a bulk crystal. They are of the same bond at a surface, at an interface or in a film, where its strain, screening and charge differ. Our shift was too large in 13 of the 14 where our defect was charged (mostly O–H), and too small in 15 of the 22 where it was neutral. On 6 shifts between two forms of a guest, mostly in heavily doped or implanted samples, r²SCAN's mean miss was 2.55 eV (89%), with every sign right. Most of that miss is from two shifts in SiO₂ between forms of opposite charge, which it made about 2.5 times too large.", "known_error": "In our tests in r²SCAN, a cell about twice as large moved 35 shifts at 16 charged defects by a mean 0.02 eV (1.5% of their mean size) and at most 0.08, and 12 shifts at 6 neutral ones by a mean 0.04 eV (6%) and at most 0.15, at a deep defect in silicon. A cutoff of 600 eV with harder PAW files for the light elements moved 20 shifts by a mean 0.01 eV (0.7%). Like atoms' core levels in the perfect cells differ by up to 0.04 eV, and mostly by under 0.01, so a shift of under 0.1 eV means little. Searching 61 defects again, with three times the random moves, found a lower state at 7 of their 183 stable charges (4%).", "notes": ["In our tests on a few gas molecules, the frozen core of this PAW file for Si made Si 2p shifts about 10% larger than all-electron ΔSCF's in PySCF with bonds to F or Cl, and about 20% with bonds to O."], "lines": [{"line": "Si 2p", "atom": "Si1", "which": "the defect's own Si", "neighbours_in_r²SCAN": "3 O at 1.65 to 1.70 Å and 1 N at 1.76 Å", "Bader_charge_in_r²SCAN_e": 3.11, "against": "the line of Si_Hf(0) in the same crystal", "shift_eV": {"r²SCAN": -0.83, "HSE06": -0.84, "PBEsol": -0.78}, "agreement_between_methods": "The three methods agree on the sign. They span 0.06 eV, or 7% of their mean size.", "parts_in_r²SCAN_eV": {"initial_state": -0.7, "screening": -0.13}, "alignment_and_images_included_in_r²SCAN_eV": -0.13, "reference_sites_in_r²SCAN": [{"neighbours": "4 O at 1.64 to 1.73 Å", "Bader_charge_e": 3.15}]}, {"line": "N 1s", "atom": "N2", "which": "the defect's own N", "neighbours_in_r²SCAN": "1 O at 1.45 Å, 1 Si at 1.76 Å and 2 Hf at 2.22 to 2.57 Å", "Bader_charge_in_r²SCAN_e": -1.11, "against": "the line of N_O(-1) in the same crystal", "shift_eV": {"r²SCAN": 2.66, "HSE06": 2.65, "PBEsol": 2.53}, "agreement_between_methods": "The three methods agree on the sign. They span 0.13 eV, or 5% of their mean size.", "parts_in_r²SCAN_eV": {"initial_state": 2.27, "screening": 0.39}, "alignment_and_images_included_in_r²SCAN_eV": -0.01, "reference_sites_in_r²SCAN": [{"neighbours": "4 Hf at 2.10 to 2.17 Å and 4 O at 2.57 to 2.70 Å", "Bader_charge_e": -1.7}]}, {"line": "O 1s", "atom": "O3", "which": "the O whose bonds the defect changes most, or one of several such, which is on or near a site of its own, 1.5 Å from the nearest part of the defect", "neighbours_in_r²SCAN": "1 N at 1.45 Å and 2 Hf at 2.06 to 2.09 Å", "Bader_charge_in_r²SCAN_e": -0.91, "against": "the line of O on the same kind of site in the perfect crystal", "shift_eV": {"r²SCAN": 0.58, "HSE06": 0.56, "PBEsol": 0.63}, "shift_from_the_mean_line_of_all_its_sites_eV": {"r²SCAN": 0.82, "HSE06": 0.82, "PBEsol": 0.87}, "agreement_between_methods": "The three methods agree on the sign. They span 0.07 eV, or 12% of their mean size.", "parts_in_r²SCAN_eV": {"initial_state": 0.48, "screening": 0.1}, "alignment_and_images_included_in_r²SCAN_eV": -0.18, "reference_sites_in_r²SCAN": [{"is_this_atom's": true, "share": 0.5, "neighbours": "4 Hf at 2.14 to 2.25 Å", "Bader_charge_e": -1.35, "shift_from_the_mean_eV": 0.24}, {"share": 0.5, "neighbours": "3 Hf at 2.04 to 2.14 Å", "Bader_charge_e": -1.29, "shift_from_the_mean_eV": -0.24}]}], "structure_in_r²SCAN": {"shape": "One Si lies 0.58 Å from a 7-fold site of Hf, with 3 O at 1.65 to 1.70 Å and 1 N at 1.76 Å. One N lies 0.89 Å from a 4-fold site of O, with 1 O at 1.45 Å, 1 Si at 1.76 Å and 2 Hf at 2.22 to 2.57 Å. Those two atoms are 1.76 Å apart. Of the host's other atoms, these have drawn apart: Hf–O from 2.25 to 2.99 Å. The site of O that holds N and O is of kind 1 of 2, which has 4 Hf at 2.14 to 2.25 Å in the perfect crystal.", "largest_force_eV_per_Å": 0.03, "triplet_above_the_closed_shell_at_this_structure_and_k_point_eV": 4.08, "nearest_and_most_shifted_atoms": {"columns": "atom, x, y and z (Å from the defect's middle), Bader charge (e), and initial-state shift (eV; Hf 4f, N 1s, O 1s and Si 2p) from its own site in the perfect crystal, or for one of the defect's own atoms from its reference", "rows": ["Si1 0.582 -0.368 0.549 +3.11 -0.70", "N2 -0.582 0.368 -0.549 -1.11 +2.27", "O3 -0.300 1.791 -0.489 -0.91 +0.48", "O4 1.153 -1.728 -0.184 -1.50 +0.46", "O5 1.788 0.748 0.746 -1.47 +0.50", "O6 0.687 -0.869 2.167 -1.47 +0.50", "Hf7 -1.742 0.015 -2.409 +2.62 -0.44", "O8 -1.321 -1.716 -1.340 -1.27 -0.98", "Hf9 -2.184 2.238 0.204 +2.63 -0.56", "O10 -1.230 1.368 1.905 -1.29 -0.84", "O11 -1.732 -1.517 1.632 -1.32 -0.85", "O12 -2.839 1.620 -1.711 -1.31 -0.14", "Hf13 2.507 0.179 2.744 +2.63 +0.12", "O14 -0.207 1.267 -3.378 -1.37 -0.27", "Hf15 0.477 2.840 -2.117 +2.63 -0.47", "O16 -3.459 0.806 0.882 -1.28 -0.41", "Hf17 -2.190 -2.870 0.136 +2.65 -0.55"]}, "references": {"N_O(-1)": "One N lies on a 4-fold site of O, with 4 Hf at 2.10 to 2.17 Å and 4 O at 2.57 to 2.70 Å. The site of O that holds N is of kind 1 of 2, which has 4 Hf at 2.14 to 2.25 Å in the perfect crystal.", "Si_Hf(0)": "One Si lies 0.52 Å from a 7-fold site of Hf, with 4 O at 1.64 to 1.73 Å."}, "primitive_cell_Å": ["5.1136 0.0000 -0.0068", "0.0000 5.1816 0.0000", "-0.8647 0.0000 5.2237"], "supercell_matrix": [[-1, 2, -1], [1, 2, 1], [2, -1, -1]], "nearest_image_Å": 12.4}, "run_times": ["r²SCAN relaxation in VASP, with core levels and a triplet's single point, 3 runs (144 to 145 atoms): 472 to 809 s each on 16 vCPUs (AMD EPYC, Intel Xeon).", "r²SCAN relaxation of the perfect cell in VASP, with core levels and Bader charges (144 atoms): 341 s on 16 vCPUs (AMD EPYC).", "r²SCAN single point in VASP, and its Bader charges in critic2, 4 runs (144 to 145 atoms): 196 to 274 s each on 16 vCPUs (AMD EPYC, Intel Xeon).", "r²SCAN single points without a core hole and with each, in VASP, from a semilocal warm-up, 4 runs (144 to 145 atoms): 379 to 1,003 s each on 16 vCPUs (AMD EPYC).", "HSE06 single point without a core hole, in VASP, from a semilocal warm-up, 4 runs (144 to 145 atoms): 1,096 to 2,164 s each on 16 vCPUs (AMD EPYC, Intel Xeon).", "HSE06 single point with a core hole, in VASP, from a semilocal warm-up, 7 runs (144 to 145 atoms): 1,254 to 2,170 s each on 16 vCPUs (AMD EPYC, Intel Xeon).", "PBEsol single points without a core hole and with each, in VASP, from a semilocal warm-up, 4 runs (144 to 145 atoms): 199 to 549 s each on 16 vCPUs (AMD EPYC).", "PBEsol single point without a core hole, in VASP, from a semilocal warm-up (144 atoms): 222 s on 16 vCPUs (AMD EPYC)."]}